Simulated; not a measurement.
{"series": "Films of PdSi (MnP type) with diffuse faces", "what_changes": "the face and the current's direction", "about": "These values are gathered from the members' own records, and the series may have further members that aren't given here. A pair of members is compared in the methods that have both. The methods disagree on it if two put it in opposite orders, each by more than any stated margin, and it's otherwise too close to tell if one is within that margin. Signs are counted likewise. A percentage is null where the mean size is within the margin. Agreement between methods doesn't show that they're right.", "quantities": [{"quantity": "the resistivity at 10 nm and 295 K, in µΩ cm", "methods_and_checks": ["Plane-wave PAW DFT, on perfect crystals, each at its functional's own 0 K lattice. Each film or square line is a flawless single crystal at 295 K, with the bulk's bands, and with walls that are assumed to scatter every electron diffusely. Grain boundaries, liners, surface states and confinement are left out, so the narrowest widths only show that model's limit. It's solved in the relaxation-time approximation, in which each state takes the transport time of the nearest patch of the Fermi surface in the bulk's full Boltzmann solution for scattering by phonons. A mean is over 192 evenly spread orientations, as for long grains in series. This model passed its lab check on elemental metals' films. With diffuse faces the main method differed from 16 measured rises in resistivity of thin single-crystal films, of 6 elemental metals and nearly all from one laboratory, by 39% on average (12 too low), where our limit for passing is 50%, and gave about half of the one magnet's. It differed from 12 less certain values by a factor of 1.5 on average. An earlier study of this model missed a stricter limit on more films. Lines are unchecked. No compound has a firm check. The indices count a conventional cell whose a, b and c are 5.58, 3.45 and 6.13 Å."], "members": [{"member": "(001), with the current along [010]", "r²SCAN": 24.1, "PBEsol": 23.1, "RPBE": 26.3, "r²SCAN with spin–orbit coupling": 24.7}, {"member": "(001), with the current at right angles to [010]", "r²SCAN": 14.9, "PBEsol": 14.6, "RPBE": 16.7, "r²SCAN with spin–orbit coupling": 15.0}, {"member": "(100), with the current along [010]", "r²SCAN": 25.7, "PBEsol": 24.5, "RPBE": 27.8, "r²SCAN with spin–orbit coupling": 26.2}, {"member": "(100), with the current at right angles to [010]", "r²SCAN": 21.8, "PBEsol": 20.7, "RPBE": 24.9, "r²SCAN with spin–orbit coupling": 22.0}, {"member": "(010), with the current along [100]", "r²SCAN": 16.4, "PBEsol": 16.2, "RPBE": 17.9, "r²SCAN with spin–orbit coupling": 16.4}, {"member": "(010), with the current at right angles to [100]", "r²SCAN": 22.8, "PBEsol": 22.1, "RPBE": 25.8, "r²SCAN with spin–orbit coupling": 22.9}, {"member": "(110), with the current along [001]", "r²SCAN": 22.3, "PBEsol": 21.5, "RPBE": 25.2, "r²SCAN with spin–orbit coupling": 22.4}, {"member": "(110), with the current at right angles to [001]", "r²SCAN": 19.7, "PBEsol": 19.2, "RPBE": 21.7, "r²SCAN with spin–orbit coupling": 20.0}, {"member": "(101), with the current along [010]", "r²SCAN": 24.5, "PBEsol": 23.3, "RPBE": 26.7, "r²SCAN with spin–orbit coupling": 25.0}, {"member": "(101), with the current at right angles to [010]", "r²SCAN": 23.3, "PBEsol": 22.7, "RPBE": 25.7, "r²SCAN with spin–orbit coupling": 23.6}, {"member": "(011), with the current along [100]", "r²SCAN": 16.0, "PBEsol": 15.7, "RPBE": 17.5, "r²SCAN with spin–orbit coupling": 16.0}, {"member": "(011), with the current at right angles to [100]", "r²SCAN": 25.8, "PBEsol": 24.9, "RPBE": 28.5, "r²SCAN with spin–orbit coupling": 26.2}, {"member": "(111), with the current along [1-10]", "r²SCAN": 19.5, "PBEsol": 19.0, "RPBE": 21.5, "r²SCAN with spin–orbit coupling": 19.8}, {"member": "(111), with the current at right angles to [1-10]", "r²SCAN": 25.5, "PBEsol": 24.6, "RPBE": 28.2, "r²SCAN with spin–orbit coupling": 25.7}], "agreement": {"margin": 0.2, "all methods": {"on_each_member's_sign": {"agree": 14, "disagree": 0}, "on_each_pair's_order": {"agree": 86, "disagree": 1, "too_close_to_tell": 4}}, "PBEsol against r²SCAN": {"on_each_member's_sign": {"agree": 14, "disagree": 0}, "on_each_pair's_order": {"agree": 87, "disagree": 0, "too_close_to_tell": 4}, "mean_difference": -0.729, "mean_absolute_difference_as_percent_of_the_mean_size": 3.4, "mean_absolute_difference_in_changes_between_members_as_percent_of_their_mean_size": 9.3}, "RPBE against r²SCAN": {"on_each_member's_sign": {"agree": 14, "disagree": 0}, "on_each_pair's_order": {"agree": 87, "disagree": 0, "too_close_to_tell": 4}, "mean_difference": 2.29, "mean_absolute_difference_as_percent_of_the_mean_size": 10.6, "mean_absolute_difference_in_changes_between_members_as_percent_of_their_mean_size": 14.4}, "r²SCAN with spin–orbit coupling against r²SCAN": {"on_each_member's_sign": {"agree": 14, "disagree": 0}, "on_each_pair's_order": {"agree": 88, "disagree": 0, "too_close_to_tell": 3}, "mean_difference": 0.257, "mean_absolute_difference_as_percent_of_the_mean_size": 1.2, "mean_absolute_difference_in_changes_between_members_as_percent_of_their_mean_size": 5.2}}}]}